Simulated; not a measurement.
{"formula": "La2Cu2GeSi", "space_group": "P-6m2", "property": "band gap", "method": {"name": "HSE06, without phonons or spin–orbit coupling", "program": "dft", "known_error": "In our tests HSE06 closed several narrow gaps, of up to 0.3 eV, and an optical one of 0.75 eV. A zero can also be false where the real crystal has a lower symmetry."}, "structure": {"cell": {"a": 4.265, "c": 8.297}, "sites": [["La", "2g", 0, 0, 0.2489], ["Cu", "1c", "1/3", "2/3", 0], ["Cu", "1f", "2/3", "1/3", 0.5], ["Ge", "1d", "1/3", "2/3", 0.5], ["Si", "1e", "2/3", "1/3", 0]], "relaxed_in": "r²SCAN", "starting_structure": "a calculated one from the Open Quantum Materials Database"}, "values": {"band_gap_eV": 0.0}, "ground_state": {"method": "r²SCAN", "program": "dft", "energy_above_hull_meV_per_atom": 2, "band_gap_eV": 0.0, "magnetic_order": "none"}, "run_times": {"this_property": ["HSE06 single point with band energies (6 atoms, 196 k-points, bands at 3 k-points): 34 s on 16 vCPUs (AMD EPYC)."]}}